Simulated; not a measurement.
{"formula": "Ca7MnN6", "space_group": "Pbcn", "property": "orbital make-up of the electronic states", "method": {"name": "r²SCAN, with Löwdin's projections of the states", "program": "our DFT code", "known_error": "In our tests on 61 crystals, our DFT code and VASP agreed within 0.05 eV on a centre and 1 point on a share nine times in ten, but another choice of orbitals often changes a share by 10 to 60% of itself, and typically moves a centre by 0.1 eV, or by 0.3 for an early metal's d and 0.7 for a metal's p."}, "notes": ["Our DFT code projects the states on free atoms' orbitals, made orthogonal by Löwdin's method, and our own script averages over energy, so counts and shares are approximate.", "A shell's centre is the mean energy of the middle 80% of its filled states, over all its element's atoms, and its marks are the means around their 10% and 90% points. Its count includes its share of the bonds, so a formally empty shell has one too.", "What a shell has below the lowest energy that is counted, as in the 2s bands of N, O and F, is left out, so its count can be short.", "Energies are from the valence-band top, and states are counted down to −12 eV. A shell may have gaps between its marks, so its centre is a mean and needn't be a level. Weight in a distant band can pull a mark far out, and the centre too.", "The shares of the highest filled and the lowest empty state are means over any states that are degenerate with them. Those within 0.3 eV can differ, since a flatter band nearby can outweigh that state.", "The rest of the states lies in shells that aren't named, such as most elements' outer s, or in no orbital, as between the atoms. Most metals' empty p shells aren't projected on, so their neighbours' counts and shares take in part of that weight.", "The empty d shell of Ca is projected on for the shares, and not for the counts.", "The d shell of Ca is wide enough to take in part of the neighbours' states, so its weight in the filled states can be too high.", "The remaining notes are on the crystal's structure and ground state.", "r²SCAN can choose the wrong magnetic order, or give one to a crystal that really has none."], "caution": "The crystal's structure or ground state is in some doubt; see the notes after the results.", "values": {"filled_shells": {"Mn 3d": {"electrons_per_atom": 5.2, "centre_eV": -3.88, "lower_mark_eV": -5.2, "upper_mark_eV": -0.8}, "N 2p": {"electrons_per_atom": 4.7, "centre_eV": -2.96, "lower_mark_eV": -4.5, "upper_mark_eV": -1.8}}, "shares_within_0.3_eV_of_the_valence_band_top_percent": {"N 2p": 34, "Mn 3d": 32, "Ca 3d": 24, "the rest": 10}, "shares_within_0.3_eV_of_the_conduction_band_bottom_percent": {"Mn 3d": 35, "N 2p": 31, "Ca 3d": 23, "the rest": 11}, "shares_of_the_highest_filled_state_percent": {"N 2p": 38, "Mn 3d": 32, "Ca 3d": 22, "the rest": 7}, "shares_of_the_lowest_empty_state_percent": {"Mn 3d": 35, "N 2p": 29, "Ca 3d": 25, "the rest": 11}}, "structure": {"cell": {"a": 10.754, "b": 6.229, "c": 12.915}, "sites": [["Ca", "4c", 0, 0.0548, 0.25], ["Ca", "8d", 0.0391, 0.2285, 0.522], ["Ca", "8d", 0.204, 0.389, 0.1213], ["Ca", "8d", 0.2312, 0.3527, 0.8735], ["Mn", "4c", 0, 0.5611, 0.25], ["N", "8d", 0.0548, 0.3774, 0.3522], ["N", "8d", 0.1264, 0.2566, 0.7078], ["N", "8d", 0.1675, 0.0946, 0.9972]], "relaxed_in": "r²SCAN", "starting_structure": "a calculated one from the Materials Project"}, "ground_state": {"method": "r²SCAN", "program": "our DFT code", "energy_above_hull_meV_per_atom": 48, "magnetic_order": "antiferromagnetic"}, "notes_on_the_results": {"notes": ["The remaining notes are on the crystal's structure and ground state.", "Without a U, the gap in r²SCAN of a compound with moments on an open d shell can be several times too narrow."]}, "run_times": {"this_property": ["Our DFT code, r²SCAN single point with density of states, 2 runs (112 atoms, 3×3×3 k-mesh, 150-point k-mesh for the density of states, spin-polarised): 62 to 63 min each on 16 vCPUs (AMD EPYC).", "Of these, the runs added for the analysis of the shells (methods run: r²SCAN) used 17 vCPU-hours.", "Of these, the runs added for the analysis of the band edges (methods run: r²SCAN) used 17 vCPU-hours.", "A calculation may also rest on runs that weren't added for it."]}}